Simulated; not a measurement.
{"material": "amorphous Zr₆₇Si₃₃ oxide", "family": "amorphous high-κ oxides", "design": {"base": "Zr", "second": "Si", "second_percent": 33, "third": null, "third_percent": 0, "fourth": null, "fourth_percent": 0, "nitrogen": 0}, "nominal_atomic_percent": {"O": 66.67, "Si": 11.0, "Zr": 22.33}, "method": "One cell of this glass, which learned potentials quenched from the melt and DFT then relaxed. One cell's values scatter about the glass's. Springs kept the hot anions from pairing. So fast a quench leaves more disorder than a real glass has, and the composition may really crystallise or unmix. VASP then calculated the cells in r²SCAN+rVV10 at one k-point, without spin. A cell counts as relaxed if no force is over 0.15 eV/Å. A learned potential proposes how the ions follow a strain or a field, and directions in which it slides are pinned. That can leave one cell's modulus a fifth too high. The moduli are Voigt's averages, an upper bound. Neighbours are counted within 1.32 times the cation's usual distance to its three nearest anions, and their means are over the cations. The mean bond length averages each kind of bond's median. The formation energy is from the elements' crystals and molecules, whose runs had their own cutoff and k-meshes, with no correction. The electrons' responses are plain r²SCAN's. The spectrum is of independent electrons on a finer mesh, with the empty bands raised by HSE06's shift. Tauc's line is fitted where α is 30,000 to 200,000 per cm, and no gap is given where it ends well below the cells' lowest transitions. The index is at 633 nm, from ε∞ in a finite field, with that spectrum's dispersion.", "check_against_measurements": {"summary": "Against measurements on dense films and bulk glasses of oxides and oxynitrides, this method's mean error, and its root-mean-square error in a change, were: density 1% low and 5% (45 cases); Young's modulus 18% low and 21% (29 cases); index 1% high and 3% (34 cases); dielectric constant κ 3% low and 37% (76 cases); Tauc gap 13% low and 23% (31 cases, and 1 with no value). Over amorphous materials of all sorts, they were 1% high and 2% for 50 bond lengths, and 1% high and 13% for 53 coordination numbers. No formation energy or thermal conductivity was compared.", "properties": {"density": {"bar": "met", "least_change_taken_as_resolved": "12%"}, "Young's modulus": {"bar": "missed, with an error in a change of 21% (23% among films), against a bar of 11% and 64% for predicting no change", "least_change_taken_as_resolved": "26%"}, "refractive index": {"bar": "missed, with an error in a change of 4.1% among films, against a bar of 3.5% and 19% for predicting no change", "least_change_taken_as_resolved": "7%"}, "dielectric constant κ": {"bar": "missed, with an error in a change of 37% (45% among films), against a bar of 15% and 90% for predicting no change", "least_change_taken_as_resolved": "57%"}, "Tauc gap": {"bar": "missed, with an error in a change of 23%, against a bar of 9% and 39% for predicting no change", "least_change_taken_as_resolved": "26%"}, "mean bond length": {"bar": "missed, with an error in a change of 2.7% among films, against a bar of 2% and 22% for predicting no change", "least_change_taken_as_resolved": "4%"}, "mean coordination number": {"bar": "missed, with an error in a change of 13% (15% among films), against a bar of 10% and 69% for predicting no change", "least_change_taken_as_resolved": "17%"}}}, "known_limit": "In the comparison with measurements, five of nine films with much La or Zr had a calculated κ of 1.6 to 1.8 times the measured one, though two of LaLuO₃ had a third too little. So a rise in κ that comes from adding either may not be real.", "atoms_in_the_cell": {"O": 66, "Si": 11, "Zr": 22}, "density_g_per_cm3": 4.356, "youngs_modulus_gpa": 114.399, "mean_coordination": 5.545, "mean_bond_length_angstrom": 2.008, "formation_energy_ev_per_atom": -3.401, "bulk_modulus_gpa": 83.736, "shear_modulus_gpa": 44.958, "failures": [], "structure_from_the_learned_potential": {"cubic_cell_side_angstrom": 10.929, "positions_angstrom": {"O": [[4.209, 5.12, 2.846], [6.793, 5.074, 7.131], [6.276, 2.185, 3.809], [6.53, 6.655, 2.915], [9.584, 7.113, 7.194], [10.067, 9.675, 3.021], [2.283, 3.307, 6.997], [4.414, 8.829, 10.506], [1.571, 7.548, 7.149], [5.864, 9.992, 8.897], [2.942, 3.506, 4.548], [0.071, 9.828, 7.929], [9.23, 5.942, 9.516], [10.195, 2.433, 3.96], [8.368, 2.444, 1.371], [3.824, 0.521, 10.086], [0.663, 2.362, 1.404], [6.958, 9.124, 3.653], [5.042, 7.641, 4.893], [10.696, 1.304, 6.756], [9.685, 8.478, 9.804], [7.282, 2.473, 7.153], [6.478, 4.062, 2.117], [7.694, 3.994, 5.114], [6.161, 7.319, 9.152], [3.816, 5.422, 6.598], [2.392, 4.632, 0.724], [5.877, 4.233, 9.7], [1.256, 0.573, 3.891], [2.642, 9.299, 5.515], [9.491, 0.079, 0.578], [7.431, 5.888, 0.599], [2.435, 0.553, 7.799], [3.687, 10.615, 1.551], [2.758, 8.386, 2.604], [0.992, 6.013, 9.639], [2.722, 6.992, 0.451], [8.955, 8.023, 1.507], [9.931, 4.129, 7.659], [2.455, 2.46, 9.509], [6.537, 10.854, 6.19], [9.526, 10.187, 5.834], [4.787, 2.43, 0.974], [4.046, 8.316, 7.818], [10.913, 3.656, 9.869], [8.358, 0.665, 3.549], [4.383, 0.236, 4.242], [0.497, 8.663, 0.964], [5.068, 3.411, 5.89], [2.031, 6.463, 4.479], [8.669, 0.102, 8.26], [7.666, 7.041, 5.2], [8.699, 4.921, 2.815], [8.51, 3.363, 9.957], [1.482, 10.918, 0.383], [6.418, 0.116, 1.934], [10.475, 5.397, 5.17], [2.933, 2.104, 2.545], [10.848, 1.177, 9.463], [3.516, 5.576, 9.324], [1.652, 8.947, 9.547], [7.095, 9.207, 0.265], [6.632, 1.223, 10.206], [10.916, 7.173, 3.141], [4.833, 1.762, 8.035], [0.998, 4.827, 2.997]], "Si": [[5.102, 8.599, 9.035], [2.356, 5.685, 10.418], [0.501, 5.964, 4.075], [6.54, 7.629, 4.217], [6.639, 3.643, 6.311], [9.893, 10.868, 7.254], [7.344, 5.495, 2.159], [3.475, 3.877, 6.047], [9.561, 4.385, 9.233], [3.476, 1.397, 8.736], [10.421, 8.327, 2.158]], "Zr": [[10.188, 0.343, 4.365], [0.012, 7.349, 8.565], [8.055, 7.481, 10.529], [4.672, 3.153, 2.958], [2.154, 9.492, 7.581], [6.349, 0.135, 4.299], [8.755, 5.722, 6.162], [0.7, 2.627, 8.099], [1.209, 2.778, 3.355], [2.68, 6.073, 2.296], [2.591, 9.083, 0.601], [5.256, 5.541, 8.491], [9.981, 2.146, 0.168], [8.195, 2.962, 3.346], [6.654, 3.044, 0.138], [6.717, 0.763, 7.988], [8.145, 10.045, 1.878], [2.86, 10.231, 3.634], [3.287, 7.294, 5.837], [5.511, 10.67, 0.184], [10.861, 10.158, 10.165], [2.68, 1.632, 0.589]]}}, "structure_relaxed_by_dft": {"cubic_cell_side_angstrom": 10.873, "positions_angstrom": {"O": [[4.233, 5.019, 2.905], [6.782, 4.907, 7.113], [6.324, 2.16, 3.851], [6.546, 6.627, 2.903], [9.646, 7.075, 7.1], [10.021, 9.665, 3.007], [2.266, 3.342, 6.99], [4.386, 8.771, 10.461], [1.588, 7.572, 7.101], [5.847, 9.954, 8.889], [2.821, 3.522, 4.531], [0.069, 9.767, 7.907], [9.15, 5.91, 9.425], [10.15, 2.431, 3.976], [8.305, 2.396, 1.349], [3.789, 0.543, 9.996], [0.642, 2.384, 1.359], [6.962, 9.086, 3.655], [5.031, 7.622, 4.843], [10.596, 1.235, 6.658], [9.637, 8.421, 9.761], [7.246, 2.293, 6.773], [6.449, 4.013, 2.149], [7.619, 4.101, 4.966], [6.156, 7.278, 9.087], [3.823, 5.422, 6.565], [2.488, 4.546, 0.724], [5.757, 4.136, 9.627], [1.247, 0.588, 3.917], [2.695, 9.326, 5.507], [9.434, 0.083, 0.561], [7.328, 5.812, 0.556], [2.335, 0.658, 7.746], [3.697, 10.562, 1.544], [2.767, 8.37, 2.646], [1.0, 5.936, 9.605], [2.69, 6.936, 0.496], [8.9, 7.967, 1.524], [9.79, 4.083, 7.557], [2.439, 2.515, 9.468], [6.363, 10.605, 6.252], [9.405, 10.052, 5.817], [4.764, 2.36, 1.031], [4.043, 8.311, 7.768], [10.822, 3.627, 9.755], [8.331, 0.662, 3.57], [4.405, 0.389, 4.188], [0.497, 8.592, 0.985], [5.0, 3.418, 5.706], [2.033, 6.416, 4.476], [8.599, 0.11, 8.242], [7.629, 7.003, 5.24], [8.719, 4.885, 2.697], [8.416, 3.323, 9.863], [1.485, 10.869, 0.419], [6.383, 0.133, 1.96], [10.45, 5.257, 5.127], [2.887, 2.042, 2.571], [10.814, 1.15, 9.396], [3.534, 5.646, 9.288], [1.654, 8.888, 9.511], [7.049, 9.167, 0.283], [6.566, 1.238, 10.134], [10.804, 7.191, 3.25], [4.786, 1.815, 7.929], [0.997, 4.86, 2.908]], "Si": [[5.091, 8.554, 8.998], [2.371, 5.631, 10.387], [0.5, 5.93, 4.058], [6.547, 7.59, 4.215], [6.594, 3.587, 6.129], [9.799, 10.754, 7.218], [7.316, 5.447, 2.132], [3.419, 3.904, 5.998], [9.459, 4.351, 9.136], [3.44, 1.454, 8.671], [10.362, 8.291, 2.189]], "Zr": [[10.148, 0.343, 4.419], [0.053, 7.312, 8.533], [8.001, 7.452, 10.496], [4.651, 3.045, 3.059], [2.168, 9.495, 7.566], [6.363, 0.123, 4.369], [8.753, 5.655, 6.155], [0.693, 2.564, 8.033], [1.166, 2.804, 3.307], [2.743, 6.026, 2.334], [2.58, 9.025, 0.632], [5.249, 5.497, 8.42], [9.907, 2.144, 0.138], [8.192, 2.943, 3.314], [6.583, 3.04, 0.16], [6.652, 0.761, 7.938], [8.106, 10.013, 1.889], [2.882, 10.271, 3.606], [3.288, 7.316, 5.799], [5.473, 10.633, 0.206], [10.811, 10.098, 10.143], [2.68, 1.673, 0.585]]}}, "run_times": ["melt and quench on the learned potential PET-MAD-S 1.6 (with VASP's single points, to correct its pressure), 6 runs (99 to 102 atoms): 6,034 to 7,211 s each on 4 vCPUs (AMD EPYC).", "r²SCAN+rVV10 relaxation in VASP, 6 runs (99 to 102 atoms): 257 to 780 s each on 16 vCPUs (AMD EPYC, Intel Xeon).", "r²SCAN response to a field in VASP, 4 runs (99 to 102 atoms): 1,126 to 2,511 s each on 16 vCPUs (AMD EPYC, Intel Xeon).", "r²SCAN+rVV10 force constants in VASP, 4 runs (99 to 102 atoms): 441 to 670 s each on 16 vCPUs (AMD EPYC, Intel Xeon).", "r²SCAN+rVV10 elastic constants in VASP, 6 runs (99 to 102 atoms): 607 to 1,264 s each on 16 vCPUs (AMD EPYC, Intel Xeon).", "HSE06 levels in VASP, 4 runs (99 to 102 atoms): 183 to 306 s each on 16 vCPUs (AMD EPYC, Intel Xeon).", "r²SCAN optical spectrum in VASP, 4 runs (99 to 102 atoms): 431 to 819 s each on 16 vCPUs (AMD EPYC, Intel Xeon)."]}